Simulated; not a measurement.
{"formula": "Cs2SnBr6", "space_group": "Fm-3m", "property": "the band gap in LAK, TASK, mTASK or HLE17, semilocal stand-ins for a hybrid", "method": {"name": "a meta-GGA made for gaps, starting from the crystal as relaxed in r²SCAN+rVV10", "program": "VASP 6.6.1", "settings": {"functional": "HLE17"}, "run_in": "HLE17", "in_general": "Each meta-GGA is self-consistent on the ground state's structure and magnetic order, without spin–orbit coupling. Against measured gaps, our mean signed errors for s–p semiconductors and for insulators over 4.5 eV were: TASK +0.1 and −0.5 eV, mTASK +0.4 and +0.5, LAK −0.2 and −2.4, HLE17 −0.3 and −1.7, and r²SCAN −0.6 and −2.5. All were low for oxides with empty d shells, and TASK averaged −0.7 in oxides and fluorides. VASP gives the levels, and our own scripts find the band edges. Any check in GPAW calls Libxc through a wrapper of our own for LAK and HLE17, and makes some of its PAW files afresh.", "caveats": ["HLE17's authors scaled its exchange and correlation empirically, partly to match semiconductors' measured band gaps, and this crystal may have been among those used."]}, "structure": {"cell": {"a": 10.778}, "sites": [["Cs", "8c", 0.25, 0.25, 0.25], ["Sn", "4a", 0, 0, 0], ["Br", "24e", 0.2434, 0, 0]], "relaxed_in": "r²SCAN+rVV10", "starting_structure": "a calculated one from the Materials Project"}, "values": {"band_gap_in_HLE17_in_eV": 1.67, "excess_of_the_least_direct_gap_over_the_band_gap_in_HLE17_in_eV": 0}, "notes_on_the_results": {"notes": ["Band gap in HLE17, by VASP, on the structure that r²SCAN+rVV10 gave: 1.67 eV, direct, at Γ.", "Band gap in r²SCAN+rVV10 itself, by our DFT code in the ground state: 1.66 eV, direct, at Γ."]}, "run_times": {"this_calculation": ["VASP, HLE17 ground state and band-edge search (9 atoms, 3×3×3 k-mesh): 2.0 min on 16 vCPUs (AMD EPYC)."]}}